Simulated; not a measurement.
{"formula": "KIO4", "space_group": "I4_1/a", "property": "point defect", "of": {"defect": "interstitial H"}, "method": {"name": "HSE06 supercell at one k-point, with the atoms held where r²SCAN left them after a search in PBEsol, and corrected for its size", "program": "VASP 6.6.1, with our DFT code for the band gap and the permittivities, and pydefect 0.10.1 for the correction"}, "notes": ["Charges from +1 to −1 were calculated, in a supercell of 60 atoms whose images lie 11.0 Å apart. There, at one mean-value k-point, away from Γ, VASP relaxed ten defect structures with PBEsol, and then, with r²SCAN, the best at each charge that the defect held. A relaxation stops, often at its first step in the second functional, once it is predicted to gain under 4 meV more in the first or 8 meV in the second, and that gain is counted. One that runs out of steps may have up to 50 meV left. The size correction (after Kumagai and Oba) uses a static permittivity of 5.4 to 5.9 by axis.", "VASP then ran HSE06 on three of the defect's structures and on the perfect cell, with the atoms held. Those are the states that were stable in r²SCAN or might become so, and the hybrid hasn't tested any other charge. The valence-band top is the perfect cell's highest level, moved by r²SCAN's step from its k-point to the true top, and the gap of 4.4 eV is HSE06's by our DFT code. These values leave out spin–orbit coupling, which hardly changes the ground state's gap.", "Only its likeliest places were calculated, so a lower one may have been missed. Only the nearest neighbours are listed, so longer bonds may be left out.", "The remaining notes are on the crystal's structure and ground state.", "The gap in r²SCAN is typically 20 to 30% too narrow, by our tests."], "caution": "Some of these results are doubtful; see the notes after them.", "structure": {"origin_choice": 2, "cell": {"a": 5.746, "c": 12.481}, "sites": [["K", "4a", 0, 0.25, 0.125], ["I", "4b", 0, 0.25, 0.625], ["O", "16f", 0.1334, 0.0314, 0.7046]], "relaxed_in": "r²SCAN", "starting_structure": "a calculated one from the Materials Project"}, "values": {"host_band_gap_eV": 4.44, "stable_charges": [1, -1], "further_charges_may_be_stable": true, "transition_levels": [{"charges": "+1/-1", "above_valence_band_eV": 2.86, "below_conduction_band_eV": 1.58}]}, "ground_state": {"method": "r²SCAN", "program": "our DFT code", "energy_above_hull_meV_per_atom": 78, "magnetic_order": "none"}, "notes_on_the_results": {"notes": ["As the Fermi level rises through the gap, the defect's charge goes from +1 to −1. (+1/−1) lies 2.86 eV above the valence-band top and 1.58 eV below the conduction-band bottom. It takes more than one electron at once, but there the charge 0 lies 0.09 eV higher, so near that a negative U isn't shown.", "Counting from the valence-band top, the study from r²SCAN's energies, in the same gap, has (+1/0) at 2.79 eV; (0/−1) at 2.85 eV.", "At a charge of +1, it has 1 O at 1.06 Å. At a charge of −1, it has 1 O at 0.99 Å, and one O atom has moved 1.0 Å away from it.", "At a charge of −1, HSE06 leaves a force of 0.8 eV/Å, net of any in the perfect cell, on an atom, so that state might gain up to some tenths of an eV by relaxing.", "HSE06 often makes so wide a gap too narrow, by a few tenths of an eV or, in the widest, by over 2 eV, so levels may lie further from one edge or both than is given, and one just inside the true gap may be missed."], "on_the_method": {"known_error": "This sort of defect wasn't checked systematically, but donors' levels deeper than 0.1 eV were 0.3 eV from measured ones on average, and anion vacancies' 0.5 eV."}}, "run_times": {"this_property": ["Our DFT code, r²SCAN single point (12 atoms, 4×4×4 k-mesh): 11 s on 4 vCPUs (Intel Xeon).", "Our DFT code, HSE06 single point with band energies (12 atoms, 32 k-points, bands at 1 k-point): 17 s on 16 vCPUs (AMD EPYC).", "Our DFT code, r²SCAN single point with band energies (12 atoms, 5×5×5 k-mesh, bands at 4 k-points): 13 s on 4 vCPUs (Intel Xeon).", "Our DFT code, r²SCAN DFPT Γ-point phonons, permittivity and Born charges with their ground state (12 atoms, 4×4×4 k-mesh, further k-points of its own for the field's response): 17 s on 16 vCPUs (AMD EPYC).", "pydefect, finite-size charge corrections, 12 runs: 2 to 3 s each on 4 vCPUs (AMD EPYC), summing to 25 s.", "Its runs, timed or not, include those on the perfect crystal, and the semilocal search for the defect's structures."]}}